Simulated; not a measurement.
{"material": "amorphous Ge₂₇Se₅₀Te₂₃", "nominal_atomic_percent": {"Ge": 27.0, "Se": 50.0, "Te": 23.0}, "how_its_cells_were_made": "A learned potential (a NEP) cooled 6 melts of about 100 atoms (starting temperature 1200 K) at 0.7 K/ps, under 0.3 GPa, and another, PET-MAD, annealed them. VASP, in r²SCAN+rVV10 without spin, then relaxed each glass's atoms and volume at 0 K. The melts were cooled under a load, which was chosen to bring six trial glasses near their measured densities. So fast a quench leaves more disorder than a real glass has, and the composition may really crystallise or unmix.", "cells": 6, "density": {"method": "The volume that VASP's r²SCAN+rVV10 gave after the learned potential's quench.", "known_error": "It was about 4% under the measured density in 32 chalcogenide glasses and films.", "g_per_cm3": 4.54}, "thermal_conductivity": {"method": "Calculated by the harmonic theory of Allen and Feldman, in r²SCAN+rVV10 without spin, by our plane-wave PAW DFT code. That relaxed each cell's atoms again at its volume, to 0.003 eV/Å, and found its force constants by perturbation theory, at 300 eV and Γ. They were interpolated to 4×4×4 wavevectors, with the long-ranged forces of the Born charges. Those forces are left out in cell 6, where the filled and empty levels at that k-point, which may be a defect's, lie within 0.5 eV, and the levels there are smeared by 0.05 eV. A mode's diffusivity sums its couplings to the others by the heat flux, and we gave that sum's delta function a Gaussian's standard deviation of 0.35 to 0.36 meV, which is four spacings of the lower half of the modes. The modes have Bose–Einstein statistics, and the structure is frozen at every temperature. Anharmonicity, the long free paths of sound waves, any electrons' heat and a film's interfaces are left out.", "known_error": "It usually reads low, and it failed its check on changes. For about 35 chalcogenide glasses and films at room temperature, it gave a median of about 0.75 of the measured value, and 0.6 to 1.15 for eight in ten. Most bulk selenides read about 0.7, as did Ge₂Sb₂Te₅, the best-measured film, while one laboratory's films and two Te-rich glasses mostly read high. It followed the changes among bulk Ge–Ga–Se glasses, but among like tellurides it did worse than assuming none. Other temperatures are unchecked, and many such glasses soften or crystallise below 600 K.", "numerical_tests": "In tests on about ten chalcogenide cells, another k-point moved the value at 300 K by up to 4%, and the recommended 500 eV by about 1% at most. Leaving out the Born charges' forces lowered it by 2 to 6%. VASP's force constants, with our own sum, gave 7% more in one cell. Twice the atoms moved GeSe₂'s by −1 ± 3%.", "at_300_k_w_per_m_k": 0.131, "its_standard_error_over_the_cells": 0.002, "by_cell_at_300_k_w_per_m_k": {"1": 0.13, "2": 0.136, "3": 0.127, "4": 0.138, "5": 0.129, "6": 0.124}, "thermal_diffusivity_at_300_k_mm2_per_s": 0.107, "by_temperature_w_per_m_k": {"100 K": 0.118, "150 K": 0.125, "200 K": 0.128, "250 K": 0.13, "300 K": 0.131, "400 K": 0.132, "500 K": 0.132, "600 K": 0.132}}, "minimum_thermal_conductivity": {"method": "Cahill and Pohl's formula, for comparison, with the speeds of sound from Voigt's averages of VASP's r²SCAN+rVV10 elastic constants. For those a learned potential proposed how the ions follow a strain.", "known_error": "It reads high. For about 35 chalcogenides, the value at 300 K was a median 1.3 times the measured one, and 1.1 to 2.1 for eight in ten. Such cells' Young's moduli average about 14% under the measured ones, so the speeds are probably a little low.", "longitudinal_and_transverse_speeds_km_per_s": [2.15, 1.18], "at_300_k_w_per_m_k": 0.24, "at_high_temperature_w_per_m_k": 0.25}, "thermodynamics": {"method": "Our harmonic sums over the same r²SCAN+rVV10 modes of our DFT code, at constant volume.", "known_error": "They weren't checked against measurements. They leave out anharmonicity, expansion, the glass transition and the configurational entropy.", "heat_capacity_j_per_g_k": {"100 K": 0.199, "150 K": 0.235, "200 K": 0.253, "250 K": 0.263, "300 K": 0.268, "400 K": 0.274, "500 K": 0.277, "600 K": 0.278}, "vibrational_entropy_at_300_k_j_per_k_and_mole_of_atoms": 42.4, "zero_point_energy_mev_per_atom": 25.9}, "vibrations": {"method": "Our sums over the same harmonic r²SCAN+rVV10 modes and Allen–Feldman diffusivities of our DFT code, with the cells pooled. A participation ratio is 1 where all atoms share a mode's energy equally.", "known_error": "They weren't checked against measurements. In four cells of various glasses, VASP's wavenumbers agreed within about 5 cm⁻¹ (root mean square). So small a cell describes the lowest band poorly, and overstates a localised mode's participation ratio.", "columns": ["per cent of the modes", "their mean diffusivity in mm²/s", "per cent of the conductivity at 300 K", "their mean participation ratio at Γ", "per cent of the infrared intensity at Γ, by the Born charges of cells 1, 2, 3, 4 and 5"], "by_wavenumber_per_cm": {"0 to 20": [3.2, 0.423, 13.1, 0.34, 0.3], "20 to 40": [9.4, 0.263, 24.2, 0.41, 0.9], "40 to 60": [11.0, 0.187, 20.1, 0.42, 2.1], "60 to 80": [12.0, 0.144, 16.8, 0.43, 3.1], "80 to 100": [10.9, 0.107, 11.2, 0.4, 4.0], "100 to 120": [7.1, 0.068, 4.6, 0.32, 3.4], "120 to 140": [4.1, 0.048, 1.8, 0.22, 2.0], "140 to 160": [2.7, 0.009, 0.2, 0.09, 1.3], "160 to 180": [4.6, 0.013, 0.6, 0.1, 3.7], "180 to 200": [5.2, 0.016, 0.8, 0.11, 4.0], "200 to 220": [4.3, 0.01, 0.4, 0.08, 5.5], "220 to 240": [5.2, 0.014, 0.7, 0.09, 14.9], "240 to 260": [5.6, 0.041, 2.0, 0.14, 25.9], "260 to 280": [5.3, 0.034, 1.5, 0.15, 12.5], "280 to 300": [5.6, 0.027, 1.3, 0.14, 10.0], "300 to 320": [3.6, 0.019, 0.6, 0.11, 6.3], "320 to 340": [0.2, 0.0, 0.0, 0.04, 0.2]}}, "dielectric_response": {"method": "Perturbation theory in r²SCAN+rVV10 by our DFT code, on one shifted k-point, with the ions' part from the harmonic modes at Γ. One soft mode can dominate that part in a cell, so these are medians over cells 1, 2, 3, 4 and 5.", "known_error": "These weren't checked against measurements, and defect levels in a quenched cell's gap can inflate them. In 99 chalcogenide cells the electronic constant was a median 6% above that of a method in VASP, and the static one 9%. In cells 1 and 4, the program warned that the k-points may be too few for this response.", "electronic_dielectric_constant": 7.91, "static_dielectric_constant": 12.2, "mean_born_charges_e": {"Ge": 2.35, "Se": -1.24, "Te": -0.04}}, "run_times": ["r²SCAN+rVV10 relaxation, perturbation theory with a field and Allen–Feldman sums in our DFT code, 5 runs (100 atoms): 896 to 2,661 s each on 16 vCPUs (AMD EPYC).", "r²SCAN+rVV10 relaxation, perturbation theory and Allen–Feldman sums in our DFT code (100 atoms): 1,049 s on 16 vCPUs (AMD EPYC)."]}